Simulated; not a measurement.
{"formula": "W2Mn3Fe", "space_group": "R-3m", "property": "plasma frequency and Fermi velocity", "method": {"name": "r²SCAN", "program": "The DFT code and BoltzTraP2 26.3.1", "known_error": "In our tests on 28 metals, its plasma frequencies missed the measured ones by 13% in the median and were mostly too high, most of all in the magnets Fe and FeSn, at 1.7 and 2.6 times the measured."}, "notes": ["BoltzTraP2 interpolated the bands from 2660 irreducible k-points. The sums over the Fermi surface are at 300 K, without spin–orbit coupling, averaged over magnetic domains. The plasma frequency is Drude's, unscreened. All electrons are taken to have one mean free path λ, which isn't calculated. Correlations that make electrons heavier are left out.", "These are the figures of the magnetic order that is given, and can change much with that order.", "The remaining notes are on the crystal's structure and ground state.", "r²SCAN puts the magnetic metals Cr, Fe and Co too low in energy beside many of their compounds, so one that has been made can seem unstable, most of all where that element is among its competing phases.", "r²SCAN can give a metal moments that are too large, or that the real one lacks, and can choose the wrong order."], "caution": "The crystal's structure or ground state is in some doubt; see the notes after the results.", "structure": {"cell": {"a": 4.79, "c": 11.621}, "sites": [["W", "6c", 0, 0, 0.3751], ["Mn", "9d", 0.5, 0, 0.5], ["Fe", "3a", 0, 0, 0]], "relaxed_in": "r²SCAN", "starting_structure": "a calculated one from the Alexandria database"}, "values": {"plasma_frequency_eV": 1.65, "rms_fermi_velocity_1e5_m_per_s": 1.4, "resistivity_times_mean_free_path_1e-16_ohm_m2": 27.3, "lowest_plasma_frequency_eV": 1.63, "highest_plasma_frequency_eV": 1.68, "resistivity_times_mean_free_path_along_best_axis_1e-16_ohm_m2": 26.8, "resistivity_times_mean_free_path_along_worst_axis_1e-16_ohm_m2": 27.5}, "ground_state": {"method": "r²SCAN", "program": "dft", "energy_above_hull_meV_per_atom": 142, "magnetic_order": "antiferromagnetic"}, "notes_on_the_results": {"notes": ["The plasma frequency is 1.63 eV in the ab plane and 1.68 along c, with a root mean square of 1.65. On their own k-mesh, these sums have 0.68 states per eV and atom at the Fermi level.", "The resistivity times λ is 27.5 × 10⁻¹⁶ Ω m² in the ab plane and 26.8 along c, with a harmonic mean of 27.3.", "The remaining notes are on the crystal's structure and ground state.", "Another structure of this formula, one from OQMD in space group P6_3/mmc, lies 25 meV per atom below the crystal.", "In its magnetic order, a distortion strains the crystal by up to 0.6% and shifts atoms by up to 0.06 Å, which is averaged out in the structure that is given."]}, "run_times": {"this_property": ["r²SCAN single point with band energies, 12 runs (12 atoms, 605 k-points, spin-polarised): from 30 s (bands at 141 k-points) to 3.6 min (bands at 480 k-points) on 16 vCPUs, summing to 19 min.", "BoltzTraP2, band interpolation and Boltzmann transport, 4 runs (12 atoms, 16 bands): from 7 s (141 irreducible k-points) to 54 s (2,660 irreducible k-points) on 4 vCPUs (AMD EPYC), summing to 82 s.", "Together these used 5.0 vCPU-hours."]}}